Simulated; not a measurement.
{"formula": "KFe3(HPO4)2(H2PO4)F2", "space_group": "C2/c", "property": "magnetic ordering temperature, exchange couplings and magnons", "method": {"name": "r²SCAN+U (U = 2.5 eV on Fe) fit to collinear orders' energies, with a classical Monte Carlo", "program": "The DFT code and UppASD 6.0.2", "known_error": "On oxides and fluorides with a U it was mostly too low, and came within a quarter of the measured ordering temperature for 7 of 9 in our first test but only 1 of 11 in a second, where it gave 0.1 to 2 times the measured one, and it was far too high for a ferromagnetic iodide."}, "notes": ["These values belong to the calculated collinear order, which may well not be the real one, and another order would have others.", "The couplings are from the energies of collinear orders, with the relaxed crystal held. 14 runs were made, in cells of up to 100 atoms. The k-meshes have 9 to 15 points.", "The magnons are from linear spin-wave theory without anisotropy.", "The Curie–Weiss temperature is much rougher than an ordering temperature, and can have the wrong sign where couplings compete.", "A coupling's neighbours are the number of such pairs that an atom of its first site has, on average.", "With the same couplings, quantum spins S would have mean-field and Curie–Weiss temperatures (S + 1)/S times as large as these classical ones.", "With a U the couplings and magnons may still be too strong. Classical spins order too low, which can hide that in the temperature.", "An element's sites are numbered as they come in the structure.", "The remaining notes are on the crystal's structure and ground state.", "In our tests on oxides, the gap in r²SCAN with a U missed measured ones by 0.5 eV on average, and was about as often too wide as too narrow.", "r²SCAN+U can choose the wrong magnetic order, or give one to a crystal that really has none."], "structure": {"cell": {"a": 20.056, "b": 7.626, "c": 7.55, "beta": 103.58}, "sites": [["K", "4e", 0, 0.1375, 0.25], ["Fe", "4c", 0.25, 0.25, 0], ["Fe", "8f", 0.1577, 0.4748, 0.3071], ["H", "8f", 0.0784, 0.268, 0.97], ["H", "8f", 0.1365, 0.0782, 0.2284], ["P", "4e", 0, 0.6296, 0.25], ["P", "8f", 0.1757, 0.1326, 0.5808], ["O", "8f", 0.0306, 0.2381, 0.9104], ["O", "8f", 0.0577, 0.4771, 0.7091], ["O", "8f", 0.1199, 0.0031, 0.6238], ["O", "8f", 0.141, 0.2182, 0.4004], ["O", "8f", 0.1952, 0.2647, 0.7363], ["O", "8f", 0.2385, 0.025, 0.5639], ["F", "8f", 0.1576, 0.3607, 0.0513]], "relaxed_in": "r²SCAN+U (U = 2.5 eV on Fe)", "starting_structure": "a measured one from the Crystallography Open Database"}, "values": {"neel_temperature_K": 15, "mean_field_temperature_K": 31, "curie_weiss_temperature_K": -8.6, "model_keeps_the_order": true, "magnon_bandwidth_meV": 6.3, "fastest_magnon_speed_km_per_s": 1.1, "slowest_magnon_speed_km_per_s": 0.67, "mean_spins_with_what_they_induce_μB": {"Fe1": 4.0, "Fe2": 4.0}, "chief_couplings": [{"pair": "Fe1–Fe2", "distance_Å": 2.95, "neighbours": 2, "spins": "parallel", "J_meV": 2.5}, {"pair": "Fe1–Fe2", "distance_Å": 3.71, "neighbours": 2, "spins": "opposed", "J_meV": -2.41}, {"pair": "Fe1–Fe2", "distance_Å": 5.4, "neighbours": 2, "spins": "opposed", "J_meV": -0.27}, {"pair": "Fe2–Fe2", "distance_Å": 3.79, "neighbours": 2, "spins": "opposed", "J_meV": -0.7}, {"pair": "Fe2–Fe2", "distance_Å": 5.37, "neighbours": 1, "spins": "parallel", "J_meV": -0.91}, {"pair": "Fe2–Fe2", "distance_Å": 5.52, "neighbours": 2, "spins": "opposed", "J_meV": 0.03}, {"pair": "Fe2–Fe2", "distance_Å": 6.18, "neighbours": 1, "spins": "opposed", "J_meV": -0.48}, {"pair": "Fe1–Fe1", "distance_Å": 5.37, "neighbours": 4, "spins": "opposed", "J_meV": -0.12}]}, "ground_state": {"method": "r²SCAN+U", "program": "dft", "energy_above_hull_meV_per_atom": 0, "magnetic_order": "antiferromagnetic"}, "notes_on_the_results": {"notes": ["They are fitted to E = −Σ J e·e over pairs of unit vectors, so a positive J favours parallel spins. There are 8 couplings, out to 6.2 Å, which take in those of longer bonds. The fit has no separate term for 2 bonds within that reach, the shortest at 5.89 Å, so their couplings are either missing or taken in by others. The fit misses the energies by 0.00 meV per spin, where those energies span 7.2 meV per spin.", "All of one atom's couplings add up to: Fe1 +10.8, Fe2 +6.08 meV. In such a sum each counts as positive where it favours this order. In the model, parallel spins lie 4.9 meV per spin above this order, with the structure held.", "In the model this order is stable against every small turn, so no spiral, canting or other order lies lower."]}, "run_times": {"this_property": ["r²SCAN+U single point, 14 runs (spin-polarised): from 14 s (50 atoms, 15 k-points) to 65 s (100 atoms, 12 k-points) on 16 vCPUs (AMD EPYC), summing to 7.2 min.", "UppASD, classical Heisenberg Monte Carlo temperature scan with the model's ground state and spin waves (6 spins and 28 couplings per cell, supercells of some thousands of spins): 18 s on 16 vCPUs (AMD EPYC).", "Together these used 2.0 vCPU-hours."]}}